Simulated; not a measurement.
{"formula": "ErAgSn", "space_group": "P6_3mc", "property": "Mössbauer parameters", "of": {"nucleus": "119Sn"}, "method": {"name": "r²SCAN", "program": "our DFT code", "known_error": "In our tests its isomer shifts missed 27 measured ones by 0.12 mm/s on average, and its splittings were typically a quarter off, and too large for tin(II)."}, "notes": ["The parameters are for atoms at rest. Velocities are for the γ ray of 23.87 keV. The splitting has the sign of eQVzz, for the excited level's tabulated quadrupole moment Q of −132 mb (Stone, IAEA, INDC(NDS)-0833, 2021).", "The isomer shift is against CaSnO₃ or SnO₂, from the density at the nucleus by a straight line that is fitted to the measured shifts of 27 sites. How well it ranks similar crystals hasn't been tested. Any hyperfine field from the 4f moments of Er is left out.", "Spin–orbit coupling is left out, which can move the gradients at and beside Sn. In our tests it moved some heavy elements' by next to nothing, and Bi's in Bi₂Se₃ by over half.", "The remaining notes are on the crystal's structure and ground state.", "Er is calculated as trivalent, with its 4f electrons held in the core, so their moment and levels are left out. Its PAW file is pslibrary's, regenerated with an added f projector that was set by agreement with VASP.", "The ground state's values with spin–orbit coupling are our DFT code's without it, plus the changes that VASP finds in r²SCAN, since our DFT code can't add it with our PAW files that hold 4f electrons in the core."], "caution": "The crystal's structure or ground state is in some doubt; see the notes after the results.", "structure": {"cell": {"a": 4.673, "c": 7.358}, "sites": [["Er", "2a", 0, 0, 0], ["Ag", "2b", "1/3", "2/3", 0.1802], ["Sn", "2b", "1/3", "2/3", 0.7794]], "relaxed_in": "r²SCAN", "starting_structure": "a calculated one from the Materials Project"}, "values": {"sites": {"Sn": {"isomer_shift_mm_per_s": 1.67, "quadrupole_splitting_mm_per_s": -0.47, "Vzz_1e21_V_per_m2": 5.72, "asymmetry": 0, "Vzz_axis": "along c (towards a neighbouring Ag)"}}}, "ground_state": {"method": "r²SCAN", "program": "our DFT code", "energy_above_hull_meV_per_atom": 0, "magnetic_order_without_4f_moments": "none"}, "notes_on_the_results": {"notes": ["By Löwdin's projections, Sn's valence shell holds 1.39 s and 3.41 p electrons, of which the p orbital along the axis of Vzz holds 1.09 electrons, and the two across it 1.16 each on average. These counts move charge from anions to cations, so they compare only between sites with like neighbours, and to about 0.03 electron. In our tests an imbalance of under 0.2 electron followed the gradient poorly. In a few test crystals an s electron was worth about +3.6 mm/s of shift, and a p electron −0.4.", "The remaining notes are on the crystal's structure and ground state.", "Learned potentials relaxed some other structures of this formula and put them higher, and DFT didn't calculate them, so one may still be lower."]}, "run_times": {"this_property": ["Our DFT code, r²SCAN single point with electric field gradients, 2 runs (6 atoms): 18 s (1,764 k-points) and 30 s (3,300 k-points) on 4 vCPUs (AMD EPYC).", "Our DFT code, r²SCAN single point (6 atoms, 847 k-points): 22 s on 4 vCPUs (AMD EPYC).", "Together these used 4.7 vCPU-minutes."]}}